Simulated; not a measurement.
{"property": "migration barrier of a dopant or an impurity", "host": "ZnS", "host_structure": "zinc-blende", "guest": "Au", "defect": "interstitial Au", "charge": 1, "unpaired_electrons": 0, "choice_of_charge": "A rough first look in r²SCAN tried the charges +3, +1, 0 and −1, and set aside +3, for which it had no lowest form that held its carriers. This one was taken as the lowest of the rest over part of the gap. It needn't be the stable one at a given Fermi level.", "definition": "The highest point of the lowest path that was found on which the guest can travel without end in at least one direction, counted from the defect's lowest form (a form is a relaxed local minimum), at a fixed charge and spin. As for diffusion in equilibrium, the path needn't pass through that form, though a guest that starts there has to get out of it first. The guest may take a host atom's site while that atom stays beside it (within 3.3 Å for the lowest form, unless the path has a lower one, and about 4.7 Å on the way, or 0.3 Å more in the larger cell). It leaves out the energy to form the defect, and any trapping at others.", "method": "Plane-wave PAW DFT in our DFT code, on the host's r²SCAN lattice, with the supercell fixed and all atoms free. Forms were relaxed from many starts and joined by climbing-image elastic bands, in r²SCAN at 420 eV, in 64 sites with 2×2×2 k-points. The search then went on from its low forms and hops in 216 sites with one mean-value k-point. In all it took 70 relaxations and 37 bands in r²SCAN. r²SCAN's barrier is from single points on the deciding structures, at 520 eV with 2×2×2 k-points. HSE06's adds to each of those the change from r²SCAN to HSE06 in the 64-site cell, where both relaxed the forms and the bands. HSE06 had no search of its own. The barrier has no spin polarisation. Single points at 420 eV, with the searches' k-points, then tested the lowest form and the highest saddle against r²SCAN's triplet and, if that lay under 2.5 eV above, against a start with opposite spins. Warnings about magnetism can come from those. A charged cell has a uniform background, and no correction, which would nearly cancel in a barrier. There is no zero-point, thermal, spin–orbit or added dispersion term.", "known_errors": "Against measured barriers of interstitials, r²SCAN missed 13 in covalent semiconductors, mostly silicon, by 0.11 eV on average (at worst 0.75 too low); 5 of H, Li and He in TiO₂, SnO₂ and In₂O₃ by 0.42 eV on average (at worst 1.15 too low); and 10 loosely measured ones, most in nitrides, by 0.43 eV on average (at worst 1.15 too low). HSE06 did about as well. None was of a halogen or in HfO₂, ZrO₂ or Al₂O₃, and a measured barrier can include trapping or be along a harder direction. The search can miss a lower form or path. A second one, with other random starts and twice the effort, moved 3 of 97 barriers by over 0.1 eV. VASP, on the same structures, came within 0.02 eV of 18 r²SCAN barriers of closed-shell defects in hosts with a gap, on average, and 0.11 at worst.", "migration_barrier_eV": {"r2SCAN": 0.73, "HSE06": 0.66}, "r2SCAN_barrier_is_for_travel": "in all three dimensions", "directions": {"about": "These are r²SCAN's as relaxed, and those by extent count from form A. Directions and planes are in the conventional cell, and stand for their equivalents, which together may span more dimensions than one path does. All but the lowest had a lighter search, and so are upper bounds.", "r2SCAN_barriers_by_extent_of_travel_eV": {"in all three dimensions": 0.74}}, "path": {"about": "Structures and energies here are r²SCAN's as relaxed, before the final single points, and energies count from form A. A letter stands for all of a form's copies by symmetry, and a hop may be taken either way. Up to five of the lowest forms are listed, with those on the path. Other atoms than those named may lie well off their sites.", "forms": {"A": {"r2SCAN_energy_eV": 0.0, "is": "Au between the sites. Nearest to the guest are 2 S at 2.28 Å and 1 Zn at 2.42 Å."}, "B": {"r2SCAN_energy_eV": 0.48, "is": "Au between the sites. Nearest to the guest are 3 S at 2.42 to 2.43 Å and 3 Zn at 2.54 to 2.55 Å."}}, "hops": [{"hop": 1, "between": ["A", "A"], "largest_moves": "Au by 2.0 Å and Zn by 1.4 Å", "r2SCAN_energies_along_it_eV": [0.0, 0.1, 0.34, 0.74, 0.52, 0.22, 0.07, 0.0], "is_the_highest": true}, {"hop": 2, "between": ["A", "A"], "largest_moves": "Au by 1.8 Å", "r2SCAN_energies_along_it_eV": [0.0, 0.09, 0.32, 0.46, 0.32, 0.09, 0.0]}], "a_sequence_of_hops_that_repeats": [1, 2], "at_the_highest_saddle": "Nearest to the guest are 1 S at 2.30 Å, 1 Zn at 2.44 Å, 2 S at 2.68 to 2.69 Å and 1 Zn at 2.69 Å."}, "r2SCAN_as_relaxed_by_sites_in_the_supercell_eV": {"64": 0.71, "216": 0.73, "64, for the larger cell's form and saddle": 0.71}, "structures": {"about": "The cells are the host's r²SCAN ones. The atoms are those within 4.5 Å of the guest, in Å from it, as r²SCAN relaxed them. The saddle needn't lie beside the lowest form.", "space_group": "F-43m (216)", "conventional_cell_ang": [[5.389, 0.0, 0.0], [0.0, 5.389, 0.0], [0.0, 0.0, 5.389]], "supercell_ang": [[0.0, -16.167, 0.0], [-16.167, 0.0, 0.0], [0.0, 0.0, -16.167]], "lowest_form": ["Au 0.00 0.00 0.00", "S -1.61 1.61 -0.13", "S 1.61 -1.61 -0.13", "Zn 0.00 0.00 2.42", "Zn 0.01 2.81 -1.37", "Zn 2.81 0.00 -1.37", "Zn -2.82 -0.01 -1.37", "Zn -0.01 -2.82 -1.37", "S 1.36 1.36 -2.64", "S -1.36 -1.36 -2.64", "S 1.48 1.48 3.01", "S -1.49 -1.49 3.01", "Zn 0.00 0.00 -3.98", "Zn 2.72 2.71 1.39", "Zn -2.72 -2.72 1.39", "Zn -2.78 2.78 1.54", "Zn 2.78 -2.78 1.54", "S 1.33 4.04 0.08", "S 4.04 1.33 0.09", "S -4.04 -1.34 0.08", "S -1.34 -4.05 0.08"], "highest_saddle": ["Au 0.00 0.00 0.00", "S 0.63 0.63 2.12", "Zn -1.73 -1.72 0.07", "S 0.26 -2.49 -0.98", "S -2.49 0.27 -0.98", "Zn 1.87 1.88 0.46", "Zn 1.68 -0.99 -2.28", "Zn -1.00 1.68 -2.28", "S 3.05 0.34 -0.91", "S 0.34 3.05 -0.91", "S 0.31 0.31 -3.62", "Zn 1.75 -1.07 3.23", "Zn -1.07 1.75 3.23", "S -2.57 -2.56 1.91", "Zn 1.65 -3.76 0.47", "Zn -3.76 1.65 0.47", "S 2.99 -2.38 1.78", "S -2.38 2.99 1.78"]}, "warnings_in_any_run_including_those_set_aside": {"cutoff_below_recommended": "The cutoff of 420 eV is below the recommended 500 eV.", "lost_moment": "An atom or the cell lost its initial magnetic moment.", "barrier_in_doubt": "The path is highest at an end point, so it has no barrier, to the accuracy of force_tolerance."}, "run_times": ["a first look at one charge, with several r²SCAN relaxations side by side, in our DFT code (65 atoms): 1,013 s on 16 vCPUs (AMD EPYC).", "a stretch of the search, which is many r²SCAN relaxations and elastic bands, in our DFT code, 3 runs (65 to 217 atoms): 2,694 to 6,333 s each on 16 vCPUs (AMD EPYC).", "r²SCAN single point, in our DFT code, 2 runs (65 atoms): 33 to 44 s each on 16 vCPUs (AMD EPYC).", "r²SCAN single point, at the higher cutoff and on the finer mesh, in our DFT code, 3 runs (217 atoms): 305 to 324 s each on 16 vCPUs (AMD EPYC).", "relaxations in r²SCAN and then in HSE06, in our DFT code (65 atoms): 185 s on 16 vCPUs (AMD EPYC).", "elastic bands in r²SCAN and then in HSE06, with their ends' relaxations, in our DFT code, 2 runs (65 atoms): 780 to 1,199 s each on 16 vCPUs (AMD EPYC).", "HSE06 single point, in our DFT code (65 atoms): 144 s on 16 vCPUs (AMD EPYC).", "r²SCAN single points that test a closed shell against spin-polarised states, in our DFT code, 3 runs (65 to 217 atoms): 120 to 468 s each on 16 vCPUs (AMD EPYC)."]}